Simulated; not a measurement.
{"formula": "Sr2Pd6GaAs", "space_group": "R-3m", "property": "Bader charges", "method": {"name": "r²SCAN, with Bader's analysis of the density", "program": "our DFT code", "known_error": "In our tests on over 100 crystals, our DFT code's and VASP's mean charges of an element differed by 0.01 e in the median, and by about 0.3 e at most, in perchlorates, where our DFT code's match a calculation with all the electrons."}, "notes": ["A Bader charge is not an oxidation state: in a salt it's usually smaller, and in an alloy it also counts how the atoms share the space.", "Our own script averages the atoms' charges, and gives any maximum of the density on a bond between two like atoms of a non-metal or metalloid to those atoms.", "Electrons between the atoms, as in an electride, count as an atom's unless the density has a maximum there."], "caution": "The crystal's structure or ground state is in some doubt; see the notes after the results.", "values": {"mean_charges_e": {"Sr": 1.46, "Pd": -0.53, "Ga": 0.45, "As": -0.18}, "mean_basin_volumes_Å3": {"Sr": 20.5, "Pd": 22.9, "Ga": 14.7, "As": 17.9}}, "structure": {"cell": {"a": 6.611, "c": 16.748}, "sites": [["Sr", "6c", 0, 0, 0.2809], ["Pd", "18h", 0.1375, 0.8625, 0.1135], ["Ga", "3a", 0, 0, 0], ["As", "3b", 0, 0, 0.5]], "relaxed_in": "r²SCAN", "starting_structure": "a calculated one from the Alexandria database"}, "ground_state": {"method": "r²SCAN", "program": "our DFT code", "energy_above_hull_meV_per_atom": 68, "magnetic_order": "none"}, "notes_on_the_results": {"notes": ["The remaining notes are on the crystal's structure and ground state.", "The ground state's bands, in r²SCAN, touch or overlap only slightly, and that functional can close a real gap."]}, "run_times": {"this_property": ["Our DFT code, r²SCAN single point with Bader charges (10 atoms, 432 k-points): 24 s on 4 vCPUs (AMD EPYC)."]}}